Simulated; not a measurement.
{"formula": "CaMg(CO3)2", "space_group": "R-3", "property": "relaxed structure and ground state", "method": {"name": "AM05", "program": "VASP 6.6.1", "in_general": "The crystal is relaxed with density functional theory in VASP, a plane-wave PAW code, using AM05, a GGA functional, with spin. DFT starts from a learned potential's guess (PET-MAD or PET-OMat) where that lies near the starting structure, and from the starting structure too where the guess goes far. A few collinear magnetic orders are tried wherever a moment survives, and the relaxation keeps the starting symmetry unless such an order lowers it. All this is at 0 K, for perfectly ordered crystals, without zero-point energy, spin–orbit coupling, a Hubbard U or long-range dispersion forces. VASP gives the energies, forces and stresses, and our own optimiser moves the atoms and the cell, with the stress corrected for the finite cutoff."}, "values": {"volume_Å3_per_atom": 10.78, "density_g_per_cm3": 2.84, "band_gap_eV": 5.09, "least_direct_gap_eV": 5.48, "magnetic_order": "none"}, "structure": {"cell": {"a": 4.823, "c": 16.052}, "sites": [["Ca", "3a", 0, 0, 0], ["Mg", "3b", 0, 0, 0.5], ["C", "6c", 0, 0, 0.2428], ["O", "18f", 0.0308, 0.2814, 0.2438]], "relaxed_in": "AM05", "starting_structure": "a measured one from the Crystallography Open Database", "before_relaxation": {"space_group": "R-3", "cell": {"a": 4.807, "c": 16.002}, "sites": [["Ca", "3a", 0, 0, 0], ["Mg", "3b", 0, 0, 0.5], ["C", "6c", 0, 0, 0.2429], ["O", "18f", 0.0354, 0.2834, 0.2439]]}}, "measured": ["Measured at 297 K: a = 4.807 Å and c = 16.002 Å (Reeder and Markgraf, American Mineralogist 71, 795, 1986; COD 9001004). The relaxed volume is 1.0% larger. In the measured cell, the relaxed fractional coordinates put every atom within 0.02 Å of its measured place."], "notes_on_the_results": {"notes": ["Relaxed CaMg(CO₃)₂: space group R-3, 10 atoms in the primitive cell, 10.78 Å³ per atom, 2.84 g/cm³", "Neighbours: Ca has 6 O at 2.38 Å [CaO₆ octahedron]. Mg has 6 O at 2.10 Å [MgO₆ octahedron]. C has 3 O at 1.29 Å. O has 1 C at 1.29 Å, 1 Mg at 2.10 Å and 1 Ca at 2.38 Å. The shortest Ca–Mg distance is 3.86 Å.", "Elemental C couldn't be calculated in AM05, so there is no formation energy.", "Elemental O couldn't be calculated in AM05, so there is no formation energy.", "Magnetism: no moments survive from a start with parallel spins.", "Band gap (AM05): 5.09 eV, indirect, from a point near k = (0.56, −0.13, 0.56) to the zone-boundary point k = (0, 0, 1.5). The least direct gap is 5.48 eV, at the zone-boundary point k = (0, 0.5, 1). Here k is in the reciprocal axes of the conventional cell."]}, "run_times": {"this_calculation": ["VASP, AM05 single point, 2 runs (10 atoms): 28 s (196 k-points) and 32 s (4×4×4 k-mesh, spin-polarised, light settings) on 16 vCPUs.", "The learned potential PET-OMat, finite-difference Hessian to precondition DFT's relaxation (10 atoms): 9 s on 4 vCPUs (Intel Xeon).", "VASP, AM05 relaxation (10 atoms, 4×4×4 k-mesh, 3 steps): 47 s on 16 vCPUs (AMD EPYC).", "VASP, AM05 single point with band energies (10 atoms, 98 k-points, bands at 227 k-points): 76 s on 16 vCPUs (AMD EPYC).", "Together these used 49 vCPU-minutes."]}}